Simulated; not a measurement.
{"formula": "Tb7RuI12", "space_group": "R-3", "property": "band gap", "method": {"name": "HSE06, without phonons or spin–orbit coupling", "program": "our DFT code", "known_error": "We have no test on such magnets, and in our tests on 44 magnetic insulators of 3d metals HSE06 missed the measured gap by 0.7 eV on average."}, "notes": ["The least direct gap is taken within one spin.", "In our tests on eight semiconductors of Ru or Ir, HSE06's gaps were 0.3 eV wider than measured on average, and r²SCAN's were the nearer in six.", "Spin–orbit coupling, which is left out, may narrow or close this gap.", "In our tests on 207 iodides, it took 0.2 eV off the gap in the median, and up to 0.5.", "HSE06's band edges were sought on its k-mesh, at points where the ground state's bands lie at or near their edges, and where its own levels pointed to a narrower gap. So a place that symmetry doesn't fix is usually taken from those bands, and is only rough.", "Real 4f levels can lie within the gap, and absorb light below it.", "HSE06 with spin–orbit coupling isn't set up here for magnets.", "An atomic sphere holds only a third to three quarters of a 4d or 5d ion's spin.", "Coordinates of k are in the reciprocal axes of the conventional cell.", "The remaining notes are on the crystal's structure and ground state.", "Tb is calculated as trivalent, with its 4f electrons held in the core, so their moment and levels are left out. Its PAW file is pslibrary's, regenerated with an added f projector that was set by agreement with VASP.", "Without a U, r²SCAN+rVV10 can turn an insulating oxide or halide with moments into a metal.", "The ground state's values with spin–orbit coupling are our DFT code's without it, plus the changes that VASP finds in r²SCAN, since our DFT code can't add it with our PAW files that hold 4f electrons in the core.", "r²SCAN+rVV10 can give a metal moments that are too large, or that the real one lacks, and can choose the wrong order."], "caution": "The crystal's structure or ground state is in some doubt; see the notes after the results.", "values": {"band_gap_eV": 0.23, "gap_type": "indirect, but nearly direct", "valence_top_at": "near k = (0.51, −0.11, 0.11)", "conduction_bottom_at": "Γ", "least_direct_gap_eV": 0.24, "least_direct_gap_at": "Γ", "band_gap_with_spin_orbit_eV": null, "sizes_of_the_largest_moments_within_atomic_spheres_μB": {"Ru": 0.1}}, "structure": {"cell": {"a": 15.467, "c": 10.715}, "sites": [["Tb", "3a", 0, 0, 0], ["Tb", "18f", 0.0449, 0.1609, 0.3613], ["Ru", "3b", 0, 0, 0.5], ["I", "18f", 0.0156, 0.587, 0.1622], ["I", "18f", 0.0505, 0.1804, 0.838]], "relaxed_in": "r²SCAN+rVV10", "starting_structure": "a calculated one from the Materials Project"}, "ground_state": {"method": "r²SCAN+rVV10", "program": "our DFT code", "energy_above_hull_meV_per_atom": 3, "band_gap_eV": 0.0, "band_gap_with_spin_orbit_eV": 0.0, "magnetic_order_without_4f_moments": "ferromagnetic", "kind_of_order_is_decided_in_this_method": false}, "notes_on_the_results": {"notes": ["At their nearest, the two edges' k-points lie 0.23 Å⁻¹ apart.", "Both edges belong to the minority spin.", "The remaining notes are on the crystal's structure and ground state.", "The magnetic order is undecided, since a rougher run with opposed spins, which are slight within the atomic spheres, ended near or below parallel spins and wasn't followed up."]}, "run_times": {"this_property": ["Our DFT code, HSE06 single point with band energies, 3 runs (20 atoms, 3×3×3 k-mesh, spin-polarised): from 10 min (bands at 3 k-points) to 15 min (bands at 6 k-points) on 32 vCPUs (AMD EPYC), summing to 37 min.", "Our DFT code, PBEsol+U single point (20 atoms, 4 k-points, spin-polarised): 60 s on 4 vCPUs (Intel Xeon 6975P-C).", "Our DFT code, HSE06 single point (20 atoms, 3×3×3 k-mesh, spin-polarised): 11 min on 32 vCPUs (Intel Xeon).", "Together these used 26 vCPU-hours."]}}